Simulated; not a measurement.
{"formula": "MoMnFe4", "space_group": "F-43m", "property": "magnetocrystalline anisotropy and orbital moments", "method": {"name": "r²SCAN with spin–orbit coupling, by second variation with a local stand-in for r²SCAN's exchange–correlation kernel in the spins' response", "program": "dft", "known_error": "We haven't tested its orbital moments against measurements."}, "notes": ["Orbital moments are means over a site's atoms, within atomic spheres, in second variation, and positive where parallel to the atom's spin.", "The finest k-mesh has 512 points, with 54 empty bands and a smearing of 0.1 eV.", "The remaining notes are on the crystal's structure and ground state.", "r²SCAN puts the magnetic metals Cr, Fe and Co too low in energy beside many of their compounds, so one that has been made can seem unstable, most of all where that element is among its competing phases.", "r²SCAN can give a metal moments that are too large, or that the real one lacks, and can choose the wrong order."], "values": {"anisotropy_constant_MJ_per_m3": null, "spin_magnetisation_T": 1.85, "orbital_moments_μB": {"spins along a": {"Mo": -0.007, "Fe": 0.036}}}, "structure": {"cell": {"a": 6.744}, "sites": [["Mo", "4a", 0, 0, 0], ["Mn", "4c", 0.25, 0.25, 0.25], ["Fe", "16e", 0.6247, 0.6247, 0.6247]], "relaxed_in": "r²SCAN", "starting_structure": "a calculated one from the Alexandria database"}, "ground_state": {"method": "r²SCAN", "program": "dft", "energy_above_hull_meV_per_atom": 83, "magnetic_order": "ferrimagnetic"}, "notes_on_the_results": {"notes": ["Spin–orbit coupling is added to the collinear state by second variation. In r²SCAN the spin moments within atomic spheres are Mo −1.08, Mn 3.65, Fe 2.56 μB.", "The crystal and its order are cubic, so to second order in the coupling no direction is favoured. The fourth-order constant that is left isn't calculated. In a metal it is usually some hundredths of a MJ/m³, but can be much more where an atom has a large orbital moment."]}, "run_times": {"this_property": ["r²SCAN single point with force-theorem magnetic anisotropy (6 atoms, 8×8×8 k-mesh, spin-polarised): 64 s on 4 vCPUs (Intel Xeon)."]}}